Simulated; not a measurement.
{"formula": "BaCdAsF", "space_group": "P4/nmm", "property": "Seebeck coefficient against doping and temperature", "of": {"carriers": "holes"}, "method": {"name": "Boltzmann equation at a constant relaxation time, on HSE06's bands with spin–orbit coupling, as our own script fitted them to its levels and r²SCAN's", "program": "The DFT code and BoltzTraP2 26.3.1", "known_error": "In our only tests with gaps over 1 eV in r²SCAN, on three oxides and TiCoSb, whose gaps reach 2.2 eV, it fell short of all 14 measured coefficients, typically by a third. Our checks add no k-points between the lines that a note describes, so a value can occasionally be off by several times what they show, above all where many bands cross near an edge, as in a supercell."}, "notes": ["Each mass is that of one parabolic band with as many holes and the same conductivity or Seebeck coefficient.", "While one sign of carrier conducts, the coefficient depends on how the relaxation time changes with energy, and not on its length. The second set of values has scattering in proportion to the density of states, which in doped crystals missed measurements by more, nearly always falling short, and sometimes had the wrong sign.", "Doping only moves the Fermi level in the static crystal's bands, which is crude at 10²¹ per cm³. Phonon drag and polarons are left out, and whether the crystal can be so doped or so heated isn't calculated.", "The remaining notes are on the crystal's structure and ground state.", "The gap in r²SCAN is typically 20 to 30% too narrow, by our tests."], "caution": "Some of these results are doubtful; see the notes after them.", "values": {"net_doping_per_cm3": [1e+18, 1e+19, 1e+20, 1e+21], "seebeck_coefficient_microvolt_per_K": {"300 K": [486, 290, 120, 45], "600 K": [592, 396, 212, 80], "900 K": [658, 461, 270, 106]}, "seebeck_coefficient_with_scattering_by_density_of_states_microvolt_per_K": {"300 K": [443, 248, 75, 36], "600 K": [531, 334, 150, 59], "900 K": [593, 396, 208, 78]}, "seebeck_coefficient_by_axis_microvolt_per_K": {"a": {"300 K": [486, 290, 120, 45], "600 K": [592, 396, 212, 80], "900 K": [658, 461, 270, 106]}, "c": {"300 K": [null, null, null, null], "600 K": [null, null, null, null], "900 K": [null, null, null, null]}}, "conductivity_over_relaxation_time_1e18_per_ohm_m_s": {"300 K": [0.05, 0.49, 4.2, 36], "600 K": [0.042, 0.42, 3.9, 36], "900 K": [0.039, 0.39, 3.8, 35]}, "conductivity_over_relaxation_time_by_axis_1e18_per_ohm_m_s": {"a": {"300 K": [0.074, 0.73, 6.3, 55], "600 K": [0.063, 0.62, 5.9, 54], "900 K": [0.058, 0.58, 5.7, 53]}, "c": {"300 K": [null, null, null, null], "600 K": [null, null, null, null], "900 K": [null, null, null, null]}}, "undoped_seebeck_coefficient_microvolt_per_K": {"900 K": -345}, "undoped_seebeck_coefficient_with_scattering_by_density_of_states_microvolt_per_K": {"900 K": -767}, "undoped_seebeck_coefficient_by_axis_microvolt_per_K": {"a": {"900 K": -324}, "c": {"900 K": -959}}, "undoped_conductivity_over_relaxation_time_1e18_per_ohm_m_s": {"900 K": 0.00045}, "undoped_conductivity_over_relaxation_time_by_axis_1e18_per_ohm_m_s": {"a": {"900 K": 0.00065}, "c": {"900 K": 4.4e-05}}, "undoped_carriers_of_each_sign_per_cm3": {"900 K": 3600000000000000.0}, "fermi_level_below_the_valence_band_top_eV": {"300 K": [-0.09, -0.02, 0.06, 0.28], "600 K": [-0.23, -0.11, 0.03, 0.27], "900 K": [-0.4, -0.22, -0.03, 0.26]}, "conductivity_mass_in_electron_masses": {"300 K": [0.57, 0.58, 0.67, 0.77], "600 K": [0.67, 0.68, 0.71, 0.78], "900 K": [0.73, 0.73, 0.75, 0.8]}, "seebeck_mass_in_electron_masses": {"300 K": [0.94, 0.94, 0.97, 1.5], "600 K": [1.1, 1.1, 1.1, 1.4], "900 K": [1.2, 1.2, 1.2, 1.3]}, "highest_power_factor_over_relaxation_time_1e10_W_per_m_K2_s": {"300 K": 8.3, "600 K": 25, "900 K": 42}, "doping_at_that_power_factor_per_cm3": {"300 K": 7e+20, "600 K": 6e+20, "900 K": 6e+20}, "seebeck_coefficient_at_that_power_factor_microvolt_per_K": {"300 K": 57, "600 K": 107, "900 K": 140}, "with_a_coefficient_of_at_least_100_microvolt_per_K": {"highest_power_factor_over_relaxation_time_1e10_W_per_m_K2_s": {"300 K": null}, "doping_at_that_power_factor_per_cm3": {"300 K": null}, "seebeck_coefficient_at_that_power_factor_microvolt_per_K": {"300 K": null}}, "gap_of_these_bands_eV": 1.54}, "structure": {"origin_choice": 2, "cell": {"a": 4.426, "c": 9.58}, "sites": [["Ba", "2c", 0.25, 0.25, 0.3467], ["Cd", "2a", 0.75, 0.25, 0], ["As", "2c", 0.25, 0.25, 0.8237], ["F", "2b", 0.75, 0.25, 0.5]], "relaxed_in": "r²SCAN", "starting_structure": "a calculated one from the Materials Project"}, "ground_state": {"method": "r²SCAN", "program": "dft", "energy_above_hull_meV_per_atom": 0, "magnetic_order": "none"}, "notes_on_the_results": {"notes": ["The bands are r²SCAN's, corrected by a fit to HSE06's own levels at 46 k-points. Near the edges the fit misses a point that is left out of it by about 2 meV, on average.", "The bands have a gap of 1.54 eV, against a gap of 1.22 eV in r²SCAN with spin–orbit coupling.", "Within 0.3 eV of their top, the valence bands have maxima at Γ (one valley) and at Γ (one valley, 0.19 eV lower).", "The sums count the calculated bands' states within 1.2 eV of the band edges, with BoltzTraP2's limit on the Fermi function's argument (fd._FD_XMAX) set to 60. For the second set, our script finds the mean squared velocity at each energy in bins of 0.005 meV, on up to eight randomly shifted k-meshes.", "BoltzTraP2 interpolated the bands from 439 k-points that symmetry leaves distinct, and misses further points near the edges by about 1 meV. The crystal's lattice planes lie up to 9.6 Å apart, so each k-point near a band edge was put on a line of 16 across the zone, at right angles to those planes. As a check, the sums were repeated with lines of half as many, and with a Fourier series that is smoother from one line to the next, each time with other random shifts. That changes the given tables of Seebeck coefficients and conductivities by 2% or less, with a coefficient's size taken as at least 86 μV/K and at most 500. Any that it changes by over 5%, or doesn't give, is null, as is an axis's coefficient wherever its conductivity is. So is any mass or power factor that rests on one, or itself changes by over 10%, or whose best doping isn't settled. The values along an axis are null wherever it conducts under 2% as well as the best, since the fit's errors of a few meV can exceed the bands' own dispersion along it.", "The undoped values hang on the gap, and the coefficient above all on the assumption that electrons and holes have the same relaxation time. At 900 K they hold only for a perfect crystal, since a real one's defects can outnumber so few carriers. At 300 and 600 K so few carriers cross the gap that they aren't given.", "The values without an axis are for grains of all orientations side by side. It can conduct under 5% as well along c as it does at best, so the coefficient there is of little use.", "The highest power factor is sought among the dopings of 10¹⁷ to 10²¹ per cm³ that give the coefficient the carriers' own sign, and leave the Fermi level within 0.5 eV of the gap. At 300 K its coefficient is under 100 μV/K in size, so the carriers' own conduction of heat would leave a poor thermoelectric."]}, "run_times": {"this_property": ["r²SCAN+SOC single point with band energies, 3 runs (8 atoms, 75 k-points): from 10 s (bands at 30 k-points) to 15 s (bands at 67 k-points) on 16 vCPUs, summing to 39 s.", "r²SCAN+SOC single point with band energies, 4 runs (8 atoms, 75 k-points): from 22 s (bands at 6 k-points) to 30 s (bands at 5 k-points) on 4 vCPUs (Intel Xeon), summing to 1.8 min.", "Gaussian-process model of a hybrid's correction to the bands, 3 runs: 1 s each on 4 vCPUs (AMD EPYC), summing to 3 s.", "HSE06+SOC single point with band energies, 2 runs (8 atoms, 18 k-points, light settings): 46 s (bands at 22 k-points) and 46 s (bands at 18 k-points) on 16 vCPUs (AMD EPYC).", "r²SCAN+SOC single point with band energies, 2 runs (8 atoms, 75 k-points): 33 s (bands at 122 k-points) and 34 s (bands at 123 k-points) on 16 vCPUs (Intel Xeon).", "BoltzTraP2, band interpolation and Boltzmann transport, 3 runs (8 atoms, 7 bands): from 14 s to 21 s (both of those: 439 irreducible k-points) on 4 vCPUs (AMD EPYC), summing to 55 s.", "BoltzTraP2, band interpolation and search for valleys (8 atoms, 7 bands, 200 irreducible k-points): 9 s on 4 vCPUs (AMD EPYC).", "Together these used 64 vCPU-minutes."]}}